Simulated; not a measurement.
{"formula": "VO2Te", "space_group": "C2/m", "property": "band gap", "method": {"name": "HSE06, without phonons or spin–orbit coupling", "program": "dft", "known_error": "In our tests HSE06 left no gap in two magnets that are measured to have one of about 1 eV or more."}, "notes": ["The calculation keeps the crystal's symmetry, so it could miss a gap that needs orbitals or charges to order, or atoms to pair.", "The remaining notes are on the crystal's structure and ground state.", "r²SCAN+U+rVV10 can choose the wrong magnetic order, or give one to a crystal that really has none.", "A U can give moments to a compound with one d electron that really has none, as it does the metal SrVO₃, and VO₂, whose ions really pair.", "With a U, an order of the d orbitals can distort a crystal far more than it really does."], "caution": "The crystal's structure or ground state is in some doubt; see the notes after the results.", "structure": {"cell": {"a": 4.973, "b": 3.13, "c": 8.602, "beta": 106.71}, "sites": [["V", "2a", 0, 0, 0], ["O", "4i", 0.2698, 0, 0.8871], ["Te", "2d", 0, 0.5, 0.5]], "relaxed_in": "r²SCAN+U+rVV10 (U = 1 eV on V)", "starting_structure": "a calculated one from the Alexandria database"}, "values": {"band_gap_eV": 0.0, "sizes_of_the_largest_moments_within_atomic_spheres_μB": {"V": 0.89}}, "ground_state": {"method": "r²SCAN+U+rVV10", "program": "dft", "energy_above_hull_meV_per_atom": 303, "band_gap_eV": 0.0, "band_gap_with_spin_orbit_eV": 0.0, "magnetic_order": "ferromagnetic", "kind_of_order_is_decided_in_this_method": false}, "notes_on_the_results": {"notes": ["Neither spin has a gap at the Fermi level in HSE06.", "The remaining notes are on the crystal's structure and ground state.", "The crystal's relaxation moved far from the starting structure.", "The crystal's relaxation began in space group R-3m with 4 atoms in the primitive cell, and didn't keep that symmetry.", "The magnetic order is undecided, since the lowest states are too close to rank with confidence.", "The crystal comes out as a metal with its U, which suits insulators: a U favours moments, and an order of charges or orbitals that would open a gap can be missed."]}, "run_times": {"this_property": ["HSE06 single point with band energies, 2 runs (4 atoms, 243 k-points, bands at 9 k-points, spin-polarised): 19 to 23 s each on 16 vCPUs (AMD EPYC).", "PBEsol+U single point, 2 runs (4 atoms, 36 k-points, spin-polarised): 5 to 6 s each on 4 vCPUs (AMD EPYC).", "PBEsol+U search for the lowest filling of the orbitals (4 atoms, 36 k-points, spin-polarised, light settings): 26 s on 4 vCPUs (AMD EPYC).", "Together these used 14 vCPU-minutes."]}}